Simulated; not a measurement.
{"formula": "NaY(PO4)F", "space_group": "C2/m", "property": "surface energy and band edges", "of": {"face": "(1 1 0)", "termination": "F, with O at 0.60 Å beneath it as cut"}, "method": {"name": "r²SCAN on a slab, with HSE06 for the band edges that are marked so", "program": "dft", "known_error": "In our tests on ten faces, ionisation energies were on average 0.4 eV off in HSE06 and 0.8 in r²SCAN, and up to 1.1 and 1.7 too low (MgO), and seven faces' affinities 0.3 and 0.4 eV off on average, and up to 0.9 and 1.2; the surface energy is untested."}, "notes": ["The band edges are the crystal's own, and leave out the face's states in the gap.", "The cut breaks 11.2 Na–O (2.59 to 3.02 Å), 5.6 Na–F (2.42 Å), 5.6 Y–F (2.28 Å) and 5.6 Y–O (2.28 Å) bonds per nm², for the two new faces together.", "The slab is bare and stoichiometric. A learned potential (PET-OMat) chose its cut and starting positions, from which r²SCAN relaxed it, with its middle held. A reconstruction may have been missed.", "The remaining notes are on the crystal's structure and ground state.", "The gap in r²SCAN is typically 20 to 30% too narrow, by our tests."], "caution": "Some of these results are doubtful; see the notes after them.", "values": {"surface_energy_J_per_m2": 0.85, "ionisation_energy_eV": 7.08, "electron_affinity_eV": 0.65, "ionisation_energy_hse06_eV": 7.94, "electron_affinity_hse06_eV": 0.42, "gap_at_face_eV": 5.51, "filled_surface_states_above_valence_top_eV": 0.18, "empty_surface_states_below_conduction_bottom_eV": 0.74, "tensile_surface_stress_averaged_over_directions_N_per_m": 0.7, "outer_atoms_move_out_from_slab_middle_A": {"F": 0.45}}, "structure": {"cell": {"a": 8.916, "b": 6.936, "c": 6.472, "beta": 105.99}, "sites": [["Na", "4g", 0, 0.205, 0], ["Y", "4i", 0.2172, 0, 0.6175], ["P", "4i", 0.346, 0, 0.2233], ["O", "4i", 0.2411, 0, 0.992], ["O", "4i", 0.4821, 0, 0.7744], ["O", "8j", 0.1938, 0.3243, 0.6544], ["F", "4i", 0.0192, 0, 0.3096]], "relaxed_in": "r²SCAN", "starting_structure": "a calculated one from the Materials Project", "slab": {"atoms": 48, "thickness_A": 16.2, "surface_cell": {"a": 5.65, "b": 6.47, "gamma": 102.6}}}, "ground_state": {"method": "r²SCAN", "program": "dft", "energy_above_hull_meV_per_atom": 2, "magnetic_order": "none"}, "notes_on_the_results": {"notes": ["Relaxing moves Na atoms by up to 1.6 Å, so the values are of a face that has rearranged, and may no longer end as it was cut.", "The lowest of the face's empty states lies only 1.39 eV under the vacuum level, and so may reach well outside the face.", "The gap is wider than any in our tests, so the band edges may be off by more than in those.", "The surface stress isn't converged with thickness: a thinner slab gives 0.3 N/m."]}, "run_times": {"this_property": ["The learned potential PET-OMat, first guess at the structure, which DFT may not use (16 atoms): 14 s on 4 vCPUs (AMD EPYC).", "The learned potential PET-OMat, screening and relaxations of candidate slabs, 3 runs (at most 128 atoms): from 97 s (1 face) to 21 min (13 faces) on 16 vCPUs (AMD EPYC), summing to 25 min.", "r²SCAN relaxation in a fixed cell, 5 runs (9 k-points, cell with vacuum): from 15 s (32 atoms, 5 steps) to 26 s (48 atoms, 6 steps) on 16 vCPUs (AMD EPYC), summing to 99 s.", "r²SCAN single point, 5 runs (cell with vacuum): from 13 s (32 atoms, 16 k-points) to 27 s (48 atoms, 16 k-points) on 16 vCPUs (AMD EPYC), summing to 86 s.", "r²SCAN single point, 5 runs: from 10 s (16 atoms, 54 k-points) to 31 s (32 atoms, 9 k-points, cell with vacuum) on 4 vCPUs (AMD EPYC), summing to 90 s.", "r²SCAN single point with band energies, 2 runs (48 atoms, 16 k-points, cell with vacuum): 43 s (bands at 29 k-points) and 45 s (bands at 38 k-points) on 16 vCPUs (AMD EPYC).", "r²SCAN single point with band energies, 2 runs (16 atoms, bands at 1 k-point): 9 s (30 k-points) and 9 s (45 k-points) on 4 vCPUs (AMD EPYC).", "HSE06 single point with band energies (16 atoms, 30 k-points, bands at 2 k-points): 12 s on 16 vCPUs (AMD EPYC).", "HSE06 single point, 2 runs (32 atoms, cell with vacuum): 28 s (6 k-points) and 35 s (9 k-points) on 16 vCPUs (AMD EPYC).", "Together these used 8.4 vCPU-hours.", "These runs were for 3 cuts of its faces together."]}}